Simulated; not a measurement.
{"formula": "La4SiAsS2", "space_group": "P2/m", "property": "electric field gradients and quadrupole couplings", "method": {"name": "r²SCAN+rVV10", "program": "dft", "known_error": "In our tests on 74 crystals, 83 quadrupole couplings of various elements lay typically 10% from the measured ones, and within 25% four times in five, though small ones can be far off."}, "notes": ["The gradients are for atoms at rest. Vzz is the tensor's principal value of largest size. A coupling is the size of eQVzz/h, for the isotope's tabulated quadrupole moment Q (Stone, IAEA, INDC(NDS)-0833, 2021). A site's number counts its element's sites in the structure's order."], "caution": "Some of these results are doubtful; see the notes after them.", "values": {"sites": {"La1": {"Vzz_1e21_V_per_m2": -2.2, "asymmetry": 0.52, "isotope": "139La", "quadrupole_coupling_size_MHz": 11.0, "highest_NQR_line_MHz": 2.28}, "La2": {"Vzz_1e21_V_per_m2": 2.41, "asymmetry": 0.59, "isotope": "139La", "quadrupole_coupling_size_MHz": 12.0, "highest_NQR_line_MHz": 2.48}, "Si": {"Vzz_1e21_V_per_m2": 0.28, "asymmetry": 0.52}, "As": {"Vzz_1e21_V_per_m2": 1.7, "asymmetry": 0.41, "Vzz_axis": "at 55° to its shortest bond (to La)", "isotope": "75As", "quadrupole_coupling_size_MHz": 12.8, "highest_NQR_line_MHz": 6.57}, "S1": {"Vzz_1e21_V_per_m2": -1.21, "asymmetry": 0.04, "isotope": "33S", "quadrupole_coupling_size_MHz": 2.03, "highest_NQR_line_MHz": 1.01}, "S2": {"Vzz_1e21_V_per_m2": -1.17, "asymmetry": 0.19, "isotope": "33S", "quadrupole_coupling_size_MHz": 1.96, "highest_NQR_line_MHz": 0.988}}}, "structure": {"cell": {"a": 7.373, "b": 4.293, "c": 7.445, "beta": 109.65}, "sites": [["La", "2m", 0.2488, 0, 0.7522], ["La", "2n", 0.2495, 0.5, 0.2482], ["Si", "1a", 0, 0, 0], ["As", "1f", 0, 0.5, 0.5], ["S", "1e", 0.5, 0.5, 0], ["S", "1g", 0.5, 0, 0.5]], "relaxed_in": "r²SCAN+rVV10", "starting_structure": "a calculated one from the Alexandria database"}, "ground_state": {"method": "r²SCAN+rVV10", "program": "dft", "energy_above_hull_meV_per_atom": 23, "magnetic_order": "none"}, "notes_on_the_results": {"notes": ["By Löwdin's projections, As's p orbital along the axis of Vzz holds 1.32 electrons, and the two across it 1.31 each on average. These counts move charge from anions to cations, so they compare only between sites with like neighbours, and to about 0.03 electron. In our tests an imbalance of under 0.2 electron followed the gradient poorly.", "At La1, La2, Si, S1 and S2, a coarser mesh of k-points may change the gradient by up to a quarter, or by 0.04 × 10²¹ V/m² where it is small."]}, "run_times": {"this_property": ["r²SCAN+rVV10 single point with electric field gradients, 2 runs (8 atoms): 27 s (864 k-points) and 29 s (1,760 k-points) on 16 vCPUs.", "r²SCAN+rVV10 single point (8 atoms, 384 k-points): 14 s on 16 vCPUs (AMD EPYC).", "Together these used 19 vCPU-minutes."]}}